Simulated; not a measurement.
{"formula": "Ag2Al2SeS3", "space_group": "C2", "property": "point defect", "of": {"defect": "Si on Al's site"}, "method": {"name": "HSE06 supercell at one k-point, with the atoms held where r²SCAN left them after a search in PBEsol, and corrected for its size", "program": "VASP 6.6.1, with our DFT code for the band gap and the permittivities, and pydefect 0.10.1 for the correction", "known_error": "Twenty donors' levels were 0.13 eV from measured ones on average, but the eight deeper than 0.1 eV were 0.3 off and the worst 1.2."}, "notes": ["Charges from +1 to −1 were calculated, in a supercell of 48 atoms whose images lie 10.5 Å apart. There, at one mean-value k-point, away from Γ, VASP relaxed ten defect structures with PBEsol, and then, with r²SCAN, the best at each charge that the defect held. A relaxation stops, often at its first step in the second functional, once it is predicted to gain under 4 meV more in the first or 8 meV in the second, and that gain is counted. One that runs out of steps may have up to 50 meV left. The size correction (after Kumagai and Oba) uses a static permittivity of 7.7 to 8.0 by axis.", "Only the nearest neighbours are listed, so longer bonds may be left out.", "The remaining notes are on the crystal's structure and ground state.", "r²SCAN puts Cu's and Ag's filled d levels too high, so such a compound's gap is typically 0.6 to 1.1 eV too narrow, and can close."], "caution": "Some of these results are doubtful; see the notes after them.", "structure": {"cell": {"a": 11.923, "b": 5.751, "c": 5.847, "beta": 118.53}, "sites": [["Ag", "4c", 0.1339, 0, 0.871], ["Al", "4c", 0.127, 0.5177, 0.3822], ["Se", "2a", 0, 0.2957, 0], ["S", "2b", 0, 0.7198, 0.5], ["S", "4c", 0.2508, 0.267, 0.7026]], "relaxed_in": "r²SCAN", "starting_structure": "a calculated one from the Open Quantum Materials Database"}, "values": {"host_band_gap_eV": 2.91, "stable_charges": null, "transition_levels": [{"charges": "+1/-1", "above_valence_band_eV": null, "below_conduction_band_eV": null}]}, "ground_state": {"method": "r²SCAN", "program": "our DFT code", "energy_above_hull_meV_per_atom": 3, "magnetic_order": "none"}, "notes_on_the_results": {"notes": ["VASP then ran HSE06 on four of the defect's structures and on the perfect cell, with the atoms held. Those are the states that were stable in r²SCAN or might become so, and the hybrid hasn't tested any other charge. The valence-band top is the perfect cell's highest level, moved by r²SCAN's step from its k-point to the true top, and the gap of 2.9 eV is HSE06's by our DFT code.", "As the Fermi level rises through the gap, the defect's charge seems to go from +1 to −1. (+1/−1) isn't settled: at a charge of 0, the study in r²SCAN, with self-interaction taken out, traps its electron, and the hybrid binds it less than that study does, and by under 0.6 eV if at all, on a structure from that study. Whatever that state's energy, the charges +1 and −1 cross 2.68 eV above the valence-band top and 0.24 eV below the conduction-band bottom, so the donor level is at least that deep. The charge of −1 may not be stable at all, since the state at a charge of 0 may lie lower.", "Counting from the valence-band top, the study from r²SCAN's energies, in the same gap, has (+1/0) at 2.55 eV; (0/−1) unsettled at 2.67 eV. That study's energy at a charge of 0 isn't plain r²SCAN's, whose self-interaction tends to spread a carrier. The trapped electron's energy is taken from its orbital, as calculated in the same structure without that carrier. Not all of that study's levels are settled.", "At a charge of +1, it has 3 S at 2.16 Å and 1 Se at 2.29 Å, where Al had 3 S at 2.26 Å and 1 Se at 2.38 Å. At a charge of −1, it has 2 S at 2.28 Å, 1 Se at 2.45 Å and 1 Ag at 2.73 Å, where Al had 3 S at 2.26 Å and 1 Se at 2.38 Å (of which 1 S is now 3.76 Å away), and lies 1.6 Å off the site.", "With self-interaction taken out, the study in r²SCAN traps an electron 0.36 eV from the conduction-band bottom, at a charge of 0. Methods can differ by half an eV or more on such a carrier, even on one structure.", "These further numbers aren't settled. A state at a charge of 0 isn't counted, since a carrier is bound less than in r²SCAN with its self-interaction taken out. If it is counted, then by HSE06's own states, at +1, 0 and −1, (+1/0) lies 0.02 eV inside the conduction band.", "HSE06 often makes so wide a gap too narrow, by a few tenths of an eV or, in the widest, by over 2 eV, so levels may lie further from one edge or both than is given, and one just inside the true gap may be missed."]}, "run_times": {"this_property": ["Our DFT code, r²SCAN single point (8 atoms, 60 k-points): 9 s on 4 vCPUs (AMD EPYC).", "Our DFT code, HSE06 single point with band energies (8 atoms, 60 k-points, bands at 3 k-points): 57 s on 16 vCPUs (AMD EPYC).", "Our DFT code, r²SCAN single point with band energies (8 atoms, 5×5×5 k-mesh, bands at 4 k-points): 13 s on 4 vCPUs (AMD EPYC).", "Our DFT code, r²SCAN DFPT Γ-point phonons, permittivity and Born charges with their ground state (8 atoms, 96 k-points, further k-points of its own for the field's response): 37 s on 16 vCPUs (AMD EPYC).", "pydefect, finite-size charge corrections, 17 runs: 2 to 3 s each on 4 vCPUs (AMD EPYC), summing to 41 s.", "Its runs, timed or not, include those on the perfect crystal, and the semilocal search for the defect's structures."]}}